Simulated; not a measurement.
{"formula": "Mg4Ni5Sb4", "space_group": "R3m", "property": "optical response and colour of a metal", "method": {"name": "r²SCAN", "program": "dft", "known_error": "In our tests on 21 metals, its reflectance near 633 nm missed the measured one by 4 percentage points in the median, but by 19 to 28 in copper, TiN and AuAl₂, and in an earlier test by 38 in VN."}, "notes": ["The spectrum is that of independent particles, without local fields or spin–orbit coupling. The free electrons' damping isn't calculated, but taken as 0.1 eV. The transitions between bands are smeared by 0.1 eV, and their lifetimes, which would smooth peaks and dips, are left out.", "A reflectance is a flat surface's at normal incidence, and the colour is that of its mirror reflection in daylight. They and ε are means over polarisations. The film is free-standing and has that mean ε, and the sunlight is AM1.5G. The sphere is far smaller than the wavelength, and a value for a range is a mean over photon energy. The dip is the lowest clear local minimum from 390 to 750 nm, and its place is only rough.", "The lowest plasmon is taken as the first energy at which ε₁ rises through zero with an ε₂ under 2, or under 5 if that zero is sharp. The strongest peak of energy loss can lie far higher. Over 8 eV ε₁ often grazes zero, so the plasmon can be many eV wide, and another zero could have counted. Its energy hasn't been tested against measurement."], "values": {"unscreened_plasma_energy_of_free_electrons_eV": 4.4, "least_unscreened_plasma_energy_over_polarisations_eV": 3.4, "polarisation_of_plasmon_and_onset": "across c", "lowest_plasmon_eV": 15.93, "interband_onset_eV": null, "reflectance_percent": {"450 nm": 42, "550 nm": 29, "633 nm": 29, "650 nm": 29}, "permittivity_at_633_nm": {"ε1": 3.6, "ε2": 6.7}, "dip_in_reflectance": {"wavelength_nm": 570, "reflectance_percent": 28}, "interband_ε2": {"0.5 eV": 56, "0.75 eV": 21, "1 eV": 7.5, "1.25 eV": 4.1, "1.5 eV": 4.3, "2 eV": 6.4, "3 eV": 17, "5 eV": 9.4}, "colour_CIELAB": {"L*": 62, "a*": 5, "b*": -15, "C*": 16}, "sunlight_absorbed_by_an_opaque_piece_percent": 48, "daylight_through_a_10_nm_film_percent": 50, "width_of_hyperbolic_range_eV": 0.0, "absorption_of_a_small_sphere_in_water_um2_per_um3": {"400 to 700 nm": 12, "700 to 1350 nm": 15}, "mean_interband_ε2_from_800_to_2500_nm": 15}, "structure": {"cell": {"a": 4.289, "c": 41.778}, "sites": [["Mg", "3a", 0, 0, 0], ["Mg", "3a", 0, 0, 0.2446], ["Mg", "3a", 0, 0, 0.497], ["Mg", "3a", 0, 0, 0.7477], ["Ni", "3a", 0, 0, 0.0605], ["Ni", "3a", 0, 0, 0.3087], ["Ni", "3a", 0, 0, 0.5614], ["Ni", "3a", 0, 0, 0.8101], ["Ni", "3a", 0, 0, 0.935], ["Sb", "3a", 0, 0, 0.1227], ["Sb", "3a", 0, 0, 0.373], ["Sb", "3a", 0, 0, 0.6233], ["Sb", "3a", 0, 0, 0.8714]], "relaxed_in": "r²SCAN", "starting_structure": "a calculated one from the Open Quantum Materials Database"}, "ground_state": {"method": "r²SCAN", "program": "dft", "energy_above_hull_meV_per_atom": 30, "magnetic_order": "none"}, "notes_on_the_results": {"notes": ["The free electrons' plasma energy is 4.40 eV (4.8 across c and 3.4 along c). The plasmon is given for light polarised across c, where the crystal conducts best. That polarisation's ε₁ first rises through zero at 1.61 eV, but with an ε₂ of 5.7 that is too damped to count as a plasmon. The lowest zero that is sharp, or has little loss, is the plasmon at 15.93 eV.", "Up to 8 eV, the mean ε₂ of the transitions between bands has local peaks of 17 at 3.1 eV and 12 at 5.8 eV. For light polarised across c, the ε₂ of the transitions between bands is already over 1 at 0.3 eV, the lowest energy that is looked at, so no onset is given. A clear window, in which it stays under 1 just above the plasmon, is looked for only where the plasmon lies under 5 eV.", "Between 0.5 and 5 eV, a small sphere of it in water absorbs with its most prominent peak at 1.49 eV, where its cross-section for each volume is 32 μm² per μm³ and ε is −4.5 + 4.2i for the polarisation that absorbs most. By 5 eV that cross-section has risen further, to 40. The sphere's plasmon needs ε₁ near −3.5 and a small ε₂.", "From 3.17 eV to 3.48 eV, ε₁ is negative for one polarisation and positive for another, and that is the widest of several such stretches. But to count as hyperbolic it has to be larger in size than ε₂ in both, and no such range is 0.05 eV wide. Within that stretch it comes nearest at 3.30 eV, where ε is 0.85 + 15i across c and −0.70 + 14i along c."]}, "run_times": {"this_property": ["r²SCAN single point with independent-particle optics (13 atoms, 338 k-points, 169-point k-mesh for the optics, 188 bands, k·p interpolation between the k-points): 2.1 min on 4 vCPUs (AMD EPYC)."]}}